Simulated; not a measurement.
{"formula": "Sr3Ti2VO9", "space_group": "C2/m", "property": "infrared spectrum", "method": {"name": "r²SCAN+U (U = 1.4 eV on Ti and 1 eV on V), from the harmonic vibrations at Γ and the Born charges, with those charges from Berry phases, and with the electronic permittivity in HSE06", "program": "dft", "known_error": "In our tests of r²SCAN on 200 measured infrared and Raman lines of 41 crystals, half of the frequencies were within 1.6% and nine in ten within 7%, soft ones worst, but no intensity was compared with a measurement; none of those tests was on a magnet."}, "notes": ["In our tests HSE06's electronic permittivity was 5% below the measured one in MnO, and 7 to 25% below PBEsol+U's in four oxides.", "By symmetry, the optical modes are 9Ag + 6Bg, seen in Raman spectra alone; and 11Au + 16Bu, seen in infrared spectra alone.", "Only a few kinds of bond are examined in naming a mode's motion, so it may also stretch others.", "The magnetic order has less symmetry than the atoms, and the modes are averaged over its domains, so any splitting that it causes is left out.", "The lines are at their harmonic, transverse frequencies. Stability away from Γ wasn't calculated. Intensities are areas, averaged over directions and for a mole of the formula as it's written. A relative one has the largest as 100, and is null where symmetry forbids the line. Brackets give the direction of the field that is absorbed. Only the main shares of the kinetic energy are given.", "The remaining notes are on the crystal's structure and ground state.", "r²SCAN+U can choose the wrong magnetic order, or give one to a crystal that really has none.", "A U can give moments to a compound with one d electron that really has none, as it does the metal SrVO₃, and VO₂, whose ions really pair.", "With a U, an order of the d orbitals can distort a crystal far more than it really does."], "caution": "Some of these results are doubtful; see the notes after them.", "structure": {"cell": {"a": 9.503, "b": 5.532, "c": 6.745, "beta": 90.78}, "sites": [["Sr", "2a", 0, 0, 0], ["Sr", "4i", 0.3334, 0, 0.334], ["Ti", "4i", 0.3347, 0, 0.8319], ["V", "2c", 0, 0, 0.5], ["O", "2b", 0, 0.5, 0], ["O", "4e", 0.25, 0.25, 0], ["O", "4i", 0.1558, 0, 0.6672], ["O", "8j", 0.089, 0.2518, 0.3361]], "relaxed_in": "r²SCAN+U (U = 1.4 eV on Ti and 1 eV on V)", "starting_structure": "a calculated one from the Alexandria database"}, "values": {"infrared_active_lines": 27, "strongest_line_cm-1": 64, "its_intensity_km_per_mol": 7886, "total_intensity_km_per_mol": 29909, "highest_polar_longitudinal_frequency_cm-1": 836, "lines": [{"frequency_cm-1": 64, "symmetry": "Bu (⊥ b)", "relative_intensity": 100, "raman_active": false, "kinetic_energy": "O 68%, Ti 16%", "motion": "stretches Ti–O"}, {"frequency_cm-1": 107, "symmetry": "Au (∥ b)", "relative_intensity": 48, "raman_active": false, "kinetic_energy": "O 86%"}, {"frequency_cm-1": 113, "symmetry": "Bu (⊥ b)", "relative_intensity": 19, "raman_active": false, "kinetic_energy": "Sr 76%, O 19%"}, {"frequency_cm-1": 118, "symmetry": "Ag", "relative_intensity": null, "raman_active": true, "kinetic_energy": "Sr 89%"}, {"frequency_cm-1": 121, "symmetry": "Au (∥ b)", "relative_intensity": 2, "raman_active": false, "kinetic_energy": "Sr 81%"}, {"frequency_cm-1": 125, "symmetry": "Ag", "relative_intensity": null, "raman_active": true, "kinetic_energy": "Sr 94%"}, {"frequency_cm-1": 125, "symmetry": "Bu (⊥ b)", "relative_intensity": 7, "raman_active": false, "kinetic_energy": "Sr 81%, O 16%"}, {"frequency_cm-1": 125, "symmetry": "Bg", "relative_intensity": null, "raman_active": true, "kinetic_energy": "Sr 91%"}, {"frequency_cm-1": 139, "symmetry": "Au (∥ b)", "relative_intensity": 4, "raman_active": false, "kinetic_energy": "O 88%"}, {"frequency_cm-1": 139, "symmetry": "Bu (⊥ b)", "relative_intensity": 23, "raman_active": false, "kinetic_energy": "O 55%, Sr 45%"}, {"frequency_cm-1": 141, "symmetry": "Bg", "relative_intensity": null, "raman_active": true, "kinetic_energy": "O 97%"}, {"frequency_cm-1": 143, "symmetry": "Bu (⊥ b)", "relative_intensity": 13, "raman_active": false, "kinetic_energy": "O 76%, Sr 20%"}, {"frequency_cm-1": 149, "symmetry": "Ag", "relative_intensity": null, "raman_active": true, "kinetic_energy": "O 86%"}, {"frequency_cm-1": 154, "symmetry": "Au (∥ b)", "relative_intensity": 4, "raman_active": false, "kinetic_energy": "O 54%, Sr 36%"}, {"frequency_cm-1": 158, "symmetry": "Bg", "relative_intensity": null, "raman_active": true, "kinetic_energy": "O 92%"}, {"frequency_cm-1": 165, "symmetry": "Bu (⊥ b)", "relative_intensity": 7, "raman_active": false, "kinetic_energy": "Sr 42%, Ti 40%"}, {"frequency_cm-1": 187, "symmetry": "Bu (⊥ b)", "relative_intensity": 34, "raman_active": false, "kinetic_energy": "Ti 37%, V 28%, Sr 21%"}, {"frequency_cm-1": 195, "symmetry": "Au (∥ b)", "relative_intensity": 34, "raman_active": false, "kinetic_energy": "Ti 39%, O 34%"}, {"frequency_cm-1": 254, "symmetry": "Au (∥ b)", "relative_intensity": 0, "raman_active": false, "kinetic_energy": "O 100%"}, {"frequency_cm-1": 277, "symmetry": "Au (∥ b)", "relative_intensity": 9, "raman_active": false, "kinetic_energy": "O 91%"}, {"frequency_cm-1": 284, "symmetry": "Bu (⊥ b)", "relative_intensity": 9, "raman_active": false, "kinetic_energy": "O 92%"}, {"frequency_cm-1": 349, "symmetry": "Bu (⊥ b)", "relative_intensity": 0, "raman_active": false, "kinetic_energy": "V 46%, Ti 26%, O 26%"}, {"frequency_cm-1": 359, "symmetry": "Ag", "relative_intensity": null, "raman_active": true, "kinetic_energy": "Ti 55%, O 42%"}, {"frequency_cm-1": 361, "symmetry": "Au (∥ b)", "relative_intensity": 0, "raman_active": false, "kinetic_energy": "V 56%, Ti 24%, O 20%"}, {"frequency_cm-1": 366, "symmetry": "Ag", "relative_intensity": null, "raman_active": true, "kinetic_energy": "Ti 78%, O 21%", "motion": "stretches Ti–O"}, {"frequency_cm-1": 375, "symmetry": "Bu (⊥ b)", "relative_intensity": 0, "raman_active": false, "kinetic_energy": "V 48%, O 34%, Ti 17%"}, {"frequency_cm-1": 377, "symmetry": "Bg", "relative_intensity": null, "raman_active": true, "kinetic_energy": "Ti 65%, O 34%"}, {"frequency_cm-1": 410, "symmetry": "Ag", "relative_intensity": null, "raman_active": true, "kinetic_energy": "O 85%"}, {"frequency_cm-1": 414, "symmetry": "Au (∥ b)", "relative_intensity": 0, "raman_active": false, "kinetic_energy": "O 91%"}, {"frequency_cm-1": 422, "symmetry": "Bg", "relative_intensity": null, "raman_active": true, "kinetic_energy": "O 73%, Ti 26%"}, {"frequency_cm-1": 430, "symmetry": "Bu (⊥ b)", "relative_intensity": 0, "raman_active": false, "kinetic_energy": "O 81%"}, {"frequency_cm-1": 470, "symmetry": "Bu (⊥ b)", "relative_intensity": 0, "raman_active": false, "kinetic_energy": "O 84%"}, {"frequency_cm-1": 472, "symmetry": "Ag", "relative_intensity": null, "raman_active": true, "kinetic_energy": "O 72%, Ti 26%"}, {"frequency_cm-1": 513, "symmetry": "Bu (⊥ b)", "relative_intensity": 3, "raman_active": false, "kinetic_energy": "O 93%", "motion": "stretches Ti–O"}, {"frequency_cm-1": 515, "symmetry": "Au (∥ b)", "relative_intensity": 0, "raman_active": false, "kinetic_energy": "O 98%", "motion": "stretches Ti–O"}, {"frequency_cm-1": 527, "symmetry": "Ag", "relative_intensity": null, "raman_active": true, "kinetic_energy": "O 87%", "motion": "stretches V–O and Ti–O"}, {"frequency_cm-1": 540, "symmetry": "Bg", "relative_intensity": null, "raman_active": true, "kinetic_energy": "O 99%", "motion": "stretches Ti–O and V–O"}, {"frequency_cm-1": 540, "symmetry": "Au (∥ b)", "relative_intensity": 19, "raman_active": false, "kinetic_energy": "O 99%", "motion": "stretches Ti–O and V–O"}, {"frequency_cm-1": 544, "symmetry": "Bu (⊥ b)", "relative_intensity": 17, "raman_active": false, "kinetic_energy": "O 97%", "motion": "stretches Ti–O"}, {"frequency_cm-1": 559, "symmetry": "Bu (⊥ b)", "relative_intensity": 25, "raman_active": false, "kinetic_energy": "O 96%", "motion": "stretches Ti–O"}, {"frequency_cm-1": 815, "symmetry": "Ag", "relative_intensity": null, "raman_active": true, "kinetic_energy": "O 95%", "motion": "stretches Ti–O and V–O"}, {"frequency_cm-1": 829, "symmetry": "Bu (⊥ b)", "relative_intensity": 0, "raman_active": false, "kinetic_energy": "O 96%", "motion": "stretches Ti–O"}]}, "ground_state": {"method": "r²SCAN+U", "program": "dft", "energy_above_hull_meV_per_atom": 3, "magnetic_order": "antiferromagnetic"}, "notes_on_the_results": {"notes": ["The Born charges, as means over directions and each element's atoms, are 2.53 for Sr, 7.04 for Ti, 6.40 for V and −3.12 for O. A line's dipole needn't follow from the mean Born charges, since their principal values run from −5.85 to −1.77 for O.", "The polar mode at 64 cm⁻¹ is so soft that it would need more k-points than we allow.", "The remaining notes are on the crystal's structure and ground state.", "The crystal's relaxation began in space group P-3m1 with 15 atoms in the primitive cell, and didn't keep that symmetry."]}, "run_times": {"this_property": ["r²SCAN+U finite-difference Γ-point phonons with their ground state (30 atoms, 120 k-points, spin-polarised): 36 min on 16 vCPUs (AMD EPYC).", "r²SCAN+U single point with Berry-phase polarisation, 46 runs (30 atoms, 175 k-points, spin-polarised): 70 s to 4.8 min each on 16 vCPUs, summing to 2.0 h.", "HSE06 single point (30 atoms, 24 k-points, spin-polarised): 9.9 min on 16 vCPUs (Intel Xeon).", "HSE06 DFPT permittivity and Born charges with their ground state (30 atoms, 24 k-points, further k-points of its own for the field's response, spin-polarised): 43 min on 32 vCPUs (Intel Xeon).", "Together these used 67 vCPU-hours."]}}